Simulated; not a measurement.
{"series": "Loss of X from BMeX2 as a radical, in the gas", "what_changes": "the ligand X", "about": "These values are gathered from the members' own records, and the series may have further members that aren't given here. A pair of members is compared in the methods that have both. The methods disagree on it if two put it in opposite orders, each by more than any stated margin, and it's otherwise too close to tell if one is within that margin. Signs are counted likewise. A percentage is null where the mean size is within the margin. Agreement between methods doesn't show that they're right.", "quantities": [{"quantity": "the reaction's enthalpy at 298 K, in kJ/mol", "methods_and_checks": ["Single points, in Gaussian bases, on PBE0-D3(BJ) structures, with shared vibrational and spin–orbit terms. CCSD(T) is in a triple-zeta basis, with MP2's correction to quadruple zeta. A member may never have been made. The check that follows covers only the members that are marked as within it. On 36 measured main-group bond enthalpies (nearly all to H, halogens or alkyls, and none of them to Ga or In), ωB97M-V is off by a mean of 10 kJ/mol (3.1%), and passes the marks that were set beforehand."], "members": [{"member": "BH2Me (X = H)", "ωB97M-V": 439.8, "PBE0-D3(BJ)": 418.1, "r²SCAN-D4": 415.0, "ωB97M(2)": 437.0, "CCSD(T)": 435.3}, {"member": "BMeF2 (X = F)", "ωB97M-V": 722.3, "PBE0-D3(BJ)": 699.9, "r²SCAN-D4": 702.2, "ωB97M(2)": 716.8, "CCSD(T)": 718.4}, {"member": "BMeCl2 (X = Cl)", "ωB97M-V": 515.7, "PBE0-D3(BJ)": 500.9, "r²SCAN-D4": 494.7, "ωB97M(2)": 510.3, "CCSD(T)": 501.8}, {"member": "BMe(NH2)2 (X = NH2, amido)", "ωB97M-V": 539.7, "PBE0-D3(BJ)": 518.6, "r²SCAN-D4": 501.4, "ωB97M(2)": 537.9, "CCSD(T)": 528.4}, {"member": "BMe(NMe2)2 (X = NMe2, dimethylamido)", "ωB97M-V": 460.0, "PBE0-D3(BJ)": 434.9, "r²SCAN-D4": 414.8, "ωB97M(2)": 460.0, "CCSD(T)": 455.2}, {"member": "BMe(OH)2 (X = OH, hydroxo)", "ωB97M-V": 619.6, "PBE0-D3(BJ)": 598.5, "r²SCAN-D4": 591.6, "ωB97M(2)": 618.5, "CCSD(T)": 614.8}, {"member": "BMe(OMe)2 (X = OMe, methoxo)", "ωB97M-V": 560.9, "PBE0-D3(BJ)": 533.4, "r²SCAN-D4": 524.1, "ωB97M(2)": 562.0, "CCSD(T)": 563.0}], "agreement": {"margin": 4.0, "all methods": {"on_each_member's_sign": {"agree": 7, "disagree": 0}, "on_each_pair's_order": {"agree": 20, "disagree": 0, "too_close_to_tell": 1}}, "PBE0-D3(BJ) against ωB97M-V": {"on_each_member's_sign": {"agree": 7, "disagree": 0}, "on_each_pair's_order": {"agree": 21, "disagree": 0}, "mean_difference": -22.0, "mean_absolute_difference_as_percent_of_the_mean_size": 4.0, "mean_absolute_difference_in_changes_between_members_as_percent_of_their_mean_size": 3.9}, "r²SCAN-D4 against ωB97M-V": {"on_each_member's_sign": {"agree": 7, "disagree": 0}, "on_each_pair's_order": {"agree": 20, "disagree": 0, "too_close_to_tell": 1}, "mean_difference": -30.6, "mean_absolute_difference_as_percent_of_the_mean_size": 5.6, "mean_absolute_difference_in_changes_between_members_as_percent_of_their_mean_size": 10.1}, "ωB97M(2) against ωB97M-V": {"on_each_member's_sign": {"agree": 7, "disagree": 0}, "on_each_pair's_order": {"agree": 21, "disagree": 0}, "mean_difference": -2.21, "mean_absolute_difference_as_percent_of_the_mean_size": 0.5, "mean_absolute_difference_in_changes_between_members_as_percent_of_their_mean_size": 2.7}, "CCSD(T) against ωB97M-V": {"on_each_member's_sign": {"agree": 7, "disagree": 0}, "on_each_pair's_order": {"agree": 21, "disagree": 0}, "mean_difference": -5.87, "mean_absolute_difference_as_percent_of_the_mean_size": 1.2, "mean_absolute_difference_in_changes_between_members_as_percent_of_their_mean_size": 5.2}}}, {"quantity": "the length of the bond that breaks, in Å", "methods_and_checks": ["Relaxed in PBE0-D3(BJ), in the DFT code. On 33 measured gas-phase bond lengths, PBE0-D3(BJ) is off by a mean of 0.009 Å (0.5%), and passes the marks that were set beforehand."], "members": [{"member": "BH2Me (X = H)", "PBE0-D3(BJ)": 1.198}, {"member": "BMeF2 (X = F)", "PBE0-D3(BJ)": 1.323}, {"member": "BMeCl2 (X = Cl)", "PBE0-D3(BJ)": 1.751}, {"member": "BMe(NH2)2 (X = NH2, amido)", "PBE0-D3(BJ)": 1.416}, {"member": "BMe(NMe2)2 (X = NMe2, dimethylamido)", "PBE0-D3(BJ)": 1.43}, {"member": "BMe(OH)2 (X = OH, hydroxo)", "PBE0-D3(BJ)": 1.373}, {"member": "BMe(OMe)2 (X = OMe, methoxo)", "PBE0-D3(BJ)": 1.367}]}]}